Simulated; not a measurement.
{"formula": "ScNi2Zn2", "space_group": "C2/m", "property": "optical response and colour of a metal", "method": {"name": "r²SCAN", "program": "dft", "known_error": "In our tests on 21 metals, its reflectance near 633 nm missed the measured one by 4 percentage points in the median, but by 19 to 28 in copper, TiN and AuAl₂, and in an earlier test by 38 in VN."}, "notes": ["The spectrum is that of independent particles, without local fields or spin–orbit coupling. The free electrons' damping isn't calculated, but taken as 0.1 eV. The transitions between bands are smeared by 0.1 eV, and their lifetimes, which would smooth peaks and dips, are left out.", "A reflectance is a flat surface's at normal incidence, and the colour is that of its mirror reflection in daylight. They and ε are means over polarisations. The film is free-standing and has that mean ε, and the sunlight is AM1.5G. The sphere is far smaller than the wavelength, and a value for a range is a mean over photon energy.", "The lowest plasmon is taken as the first energy at which ε₁ rises through zero with an ε₂ under 2, or under 5 if that zero is sharp. The strongest peak of energy loss can lie far higher. Over 8 eV ε₁ often grazes zero, so the plasmon can be many eV wide, and another zero could have counted. Its energy hasn't been tested against measurement."], "structure": {"cell": {"a": 7.313, "b": 4.322, "c": 4.704, "beta": 113.38}, "sites": [["Sc", "2a", 0, 0, 0], ["Ni", "4i", 0.3906, 0, 0.2233], ["Zn", "4i", 0.2409, 0, 0.6463]], "relaxed_in": "r²SCAN", "starting_structure": "a calculated one from the Alexandria database"}, "values": {"unscreened_plasma_energy_of_free_electrons_eV": 4.25, "least_unscreened_plasma_energy_over_polarisations_eV": 3.97, "polarisation_of_plasmon_and_onset": "in the direction in which the crystal conducts best", "lowest_plasmon_eV": 13.76, "interband_onset_eV": null, "reflectance_percent": {"450 nm": 49, "550 nm": 52, "633 nm": 55, "650 nm": 55}, "permittivity_at_633_nm": {"ε1": -1.6, "ε2": 19}, "interband_ε2": {"0.5 eV": 58, "0.75 eV": 42, "1 eV": 33, "1.25 eV": 31, "1.5 eV": 24, "2 eV": 18, "3 eV": 15, "5 eV": 6.9}, "plasmonic_quality_−ε1/ε2_at_633_nm": 0.09, "colour_CIELAB": {"L*": 78, "a*": 0, "b*": 3, "C*": 3}, "sunlight_absorbed_by_an_opaque_piece_percent": 41, "daylight_through_a_10_nm_film_percent": 25, "width_of_hyperbolic_range_eV": 0.0, "absorption_of_a_small_sphere_in_water_um2_per_um3": {"400 to 700 nm": 16, "700 to 1350 nm": 5.5}, "mean_interband_ε2_from_800_to_2500_nm": 37}, "ground_state": {"method": "r²SCAN", "program": "dft", "energy_above_hull_meV_per_atom": 60, "magnetic_order": "none"}, "notes_on_the_results": {"notes": ["The free electrons' plasma energy is 4.25 eV (4.5 at 45° from a, 4.2 at 21° from c and 4.0 along b). The plasmon is given for light polarised in the direction in which the crystal conducts best. With the transitions between bands, the lowest plasmon lies at 13.76 eV, where that polarisation's ε₁ rises through zero and ε₂, with the free electrons' part, is 0.80.", "For light polarised in the direction in which the crystal conducts best, the ε₂ of the transitions between bands is already over 1 at 0.3 eV, the lowest energy that is looked at, so no onset is given. A clear window, in which it stays under 1 just above the plasmon, is looked for only where the plasmon lies under 5 eV.", "At 633 nm, by axis, ε is −6.1 + 18i along a, −2.0 + 20i along b and 3.2 + 18i perpendicular to the ab plane. Depending on the polarisation, the reflectance runs from 49 to 59%, a contrast of 10 points.", "The absorption of a small sphere of it in water has no strong, clear peak between 0.5 and 5 eV, but rises to 77 μm² per μm³ by 5 eV. The sphere's plasmon needs ε₁ near −3.5 and a small ε₂.", "From 1.64 eV to 2.63 eV, ε₁ is negative for one polarisation and positive for another, and that is the widest of several such stretches. But to count as hyperbolic it has to be larger in size than ε₂ in both, and no such range is 0.05 eV wide. Within that stretch it comes nearest at 2.00 eV, where ε is −5.5 + 17i at 3° from a and 3.3 + 18i nearly perpendicular to the ab plane."]}, "run_times": {"this_property": ["r²SCAN single point with independent-particle optics (5 atoms, 900 k-points, 74 bands, k·p interpolation between the k-points): 78 s on 4 vCPUs (AMD EPYC)."]}}